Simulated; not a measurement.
{"formula": "MnCu4Al", "space_group": "Cmmm", "property": "electric field gradients and quadrupole couplings", "method": {"name": "r²SCAN", "program": "dft", "known_error": "In our tests on 74 crystals, none a known magnet or with a U, 83 quadrupole couplings lay typically 10% from the measured ones, but small ones can be far off, and in four salts with nearly degenerate d orbitals Fe's Mössbauer splittings were mostly 1.6 to 3 times too large."}, "notes": ["The gradients are for atoms at rest. Vzz is the tensor's principal value of largest size. A coupling is the size of eQVzz/h, for the isotope's tabulated quadrupole moment Q (Stone, IAEA, INDC(NDS)-0833, 2021). A site's number counts its element's sites in the structure's order.", "The gradients are those of the magnetic state, whose order, uneven filling of the orbitals or slight distortion can give a site a gradient or an asymmetry that the structure's symmetry forbids. Where it makes a site's atoms differ, the largest is given. An NQR line leaves out the hyperfine field of that order, which would split it.", "The remaining notes are on the crystal's structure and ground state.", "r²SCAN can give a metal moments that are too large, or that the real one lacks, and can choose the wrong order."], "caution": "Some of these results are doubtful; see the notes after them.", "values": {"sites": {"Mn": {"Vzz_1e21_V_per_m2": -0.84, "asymmetry": 0.65, "isotope": "55Mn", "quadrupole_coupling_size_MHz": 6.69, "highest_NQR_line_MHz": 1.87}, "Cu1": {"Vzz_1e21_V_per_m2": -1.45, "asymmetry": 0.86, "Vzz_axis": "along b (along its bonds to Cu and Mn)", "isotope": "63Cu", "quadrupole_coupling_size_MHz": 7.7, "highest_NQR_line_MHz": 4.3}, "Cu2": {"Vzz_1e21_V_per_m2": -0.64, "asymmetry": 0.6, "Vzz_axis": "along c", "isotope": "63Cu", "quadrupole_coupling_size_MHz": 3.4, "highest_NQR_line_MHz": 1.8}, "Al": {"Vzz_1e21_V_per_m2": -0.23, "asymmetry": 0.89, "isotope": "27Al", "quadrupole_coupling_size_MHz": 0.82, "highest_NQR_line_MHz": 0.221}}}, "structure": {"cell": {"a": 4.251, "b": 8.22, "c": 4.248}, "sites": [["Mn", "2a", 0, 0, 0], ["Cu", "4i", 0, 0.3314, 0], ["Cu", "4j", 0, 0.1709, 0.5], ["Al", "2c", 0.5, 0, 0.5]], "relaxed_in": "r²SCAN", "starting_structure": "a calculated one from the Alexandria database"}, "ground_state": {"method": "r²SCAN", "program": "dft", "energy_above_hull_meV_per_atom": 14, "magnetic_order": "ferromagnetic"}, "notes_on_the_results": {"notes": ["By Löwdin's projections, Cu1's d orbitals hold 9.75 electrons, and dxy + dx²−y² − (dxz + dyz)/2 − dz² is +0.01, with z along the axis of Vzz; Cu2's d orbitals hold 9.75 electrons, and dxy + dx²−y² − (dxz + dyz)/2 − dz² is −0.01, with z along the axis of Vzz. These counts move charge from anions to cations, so they compare only between sites with like neighbours, and to about 0.03 electron. A positive imbalance makes Vzz more positive, but uneven p orbitals, which aren't counted, often outweigh it.", "At Mn and Al, a coarser mesh of k-points may change the gradient by up to a quarter, or by 0.04 × 10²¹ V/m² where it is small.", "Where the asymmetry is near 1, Vzz's sign and axis say little."]}, "run_times": {"this_property": ["r²SCAN single point with electric field gradients, 2 runs (6 atoms, spin-polarised): 41 s (2,430 k-points) and 69 s (5,400 k-points) on 16 vCPUs (AMD EPYC).", "r²SCAN single point (6 atoms, 1,152 k-points, spin-polarised): 92 s on 4 vCPUs (AMD EPYC).", "Together these used 35 vCPU-minutes."]}}